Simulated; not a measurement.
{"material": "amorphous SiO₂/largely crystalline HfO₂ with an oxide layer of 50% Ga and 50% Zr", "family": "dipole layers between amorphous silica and largely crystalline hafnia", "design": {"dopant": "Zr", "codopant": "Ga", "share": 50}, "added_cations_1e14_per_cm2": {"Ga": 3.63, "Zr": 3.63}, "method": "Learned potentials made this structure. NEP89 quenched the two films, and PET-MAD relaxed them, and then, with every mass set to 25 u, melted the middle of the stack at 5000 K, held it at 3200 K for 4.5 ps, cooled it to 1400 K in 9 ps and then to 100 K, and relaxed it. r²SCAN at 500 eV (PAW, Γ point, dipole correction) then relaxed it for up to 12 steps, towards 0.12 eV/Å. Atoms tagged 0 stayed where the potentials put them, and those tagged 2 moved as one body. The undoped stacks' and crystalline oxides' values were calculated beforehand in the DFT code, with the same PAW files. A threshold shift is the vacuum step of a blank, which is the same stack with a layer of HfO₂, less this stack's.", "check_against_measurements": "This method missed its check: for six elements, differences between mean shifts were 0.32 V off, where 0.25 was allowed and predicting no change gives 0.44. That supports a large change's direction, and not its size. The other quantities are unchecked. No measured shift was compared for Ga. No measured shift was compared for Zr.", "limits": "There is no silicon channel, gate metal or fixed charge, and the layer was put at the interface by hand. The potentials have no explicit long-range electrostatics. PET-MAD's energies favour large dipoles more than r²SCAN's do, so it probably exaggerates differences between layers. The slab's free faces can set its gap. The melt's height is fixed by an assumed volume for each oxide, which the added thickness mostly repeats.", "note": "This is one small glass. Its step scatters from glass to glass by 0.6 to 1.2 V, depending on the layer, so only the mean of many is a prediction. A state's shares are as the DFT code divides it among the atoms, and another division would give other shares.", "zero_of_the_shifts": "The blank only adds HfO₂ to HfO₂, which should shift nothing, yet its vacuum step lies 0.26 ± 0.05 V from that of the stack with no layer, for an unknown cause. So the zero of these shifts is unsure by about that much, and those from the blank were mostly more negative than the measured ones.", "threshold_shift_of_all_cells_V": {"mean": 0.006, "standard_error": 0.062, "cells": 125, "mean_from_the_stack_with_no_layer": 0.278}, "r2SCAN": {"vacuum_step_hafnia_less_silica_eV": -1.001, "slab_gap_eV": 4.021, "highest_filled_state_shares": {"O": 0.95, "Si": 0.0, "Hf": 0.02, "Ga": 0.01, "Zr": 0.01}, "lowest_empty_state_shares": {"O": 0.42, "Si": 0.0, "Hf": 0.52, "Ga": 0.04, "Zr": 0.03}, "threshold_shift_V": 0.227, "largest_force_left_eV_per_angstrom": 0.083, "dopants": {"Ga": {"effective_coordination_number": 4.11, "oxygen_bond_angstrom": 1.858, "share_of_its_oxygens_on_Si": 0.13, "share_of_its_oxygens_on_Hf": 0.67}, "Zr": {"effective_coordination_number": 4.59, "oxygen_bond_angstrom": 2.017, "share_of_its_oxygens_on_Si": 0.22, "share_of_its_oxygens_on_Hf": 0.61}}, "Si_O_Si_bridges": 44, "oxygens_on_one_Si": 8, "O_O_bonds": 0}, "structure_from_the_learned_potentials": {"cell_angstrom": [10.5, 10.5, 29.0], "elements": "O O O O O O Si O O O O Si O Si O O O O O O Si Si O O O Si O O Si Si O O Si O O O Si Si O O O Si O Si O Si O O O O O Si Si Si O O Si Si O Si O Si O Si O O O Si O O O Si O O O Hf O O O Hf Hf Hf O O O Hf Hf O O O O O O O O O O O Hf O O Hf O Hf O Hf O O Hf Hf O O Hf O O Hf Hf Hf O O O O O Hf Hf Hf O O O O O O Hf O O O Hf Hf O O Hf Hf O O O Ga O O O Zr O O O Zr Ga O O O Ga O O Ga Zr O Zr O", "tags": "1000110101101101010001000110101111010011010010111001100011011011001000101211222212112122121222211111122121122121211221122221211112122112111222121111111111111111111111", "positions_angstrom": [[0.271, 5.028, 13.145], [0.661, 9.747, 8.361], [6.392, 0.08, 6.096], [7.056, 6.276, 7.986], [9.098, 1.206, 11.9], [6.598, 4.595, 10.007], [3.548, 4.322, 8.608], [0.822, 0.659, 13.247], [1.014, 5.761, 5.738], [2.407, 8.8, 10.56], [5.839, 7.087, 14.297], [2.032, 4.522, 6.037], [3.863, 6.949, 11.73], [6.58, 9.504, 10.111], [0.21, 8.219, 6.243], [8.574, 2.156, 9.642], [8.786, 9.761, 7.086], [3.659, 5.416, 9.75], [6.623, 9.384, 8.51], [3.448, 2.837, 9.255], [7.683, 5.137, 8.917], [3.782, 8.556, 11.461], [4.848, 4.446, 7.638], [6.923, 8.059, 6.16], [3.56, 4.6, 5.385], [10.238, 6.324, 9.782], [4.958, 4.483, 11.977], [0.083, 6.417, 8.149], [1.686, 9.984, 9.661], [8.781, 2.547, 8.11], [7.981, 8.864, 10.584], [2.607, 4.468, 12.032], [10.421, 10.026, 14.042], [3.777, 9.208, 12.944], [0.452, 0.403, 5.982], [0.657, 2.824, 11.653], [10.4, 6.648, 6.539], [6.131, 1.59, 6.663], [0.731, 5.219, 10.449], [7.895, 7.588, 12.731], [1.228, 3.154, 5.588], [0.924, 4.4, 11.845], [7.602, 1.926, 7.222], [0.953, 1.858, 6.549], [10.163, 7.592, 10.834], [5.069, 4.354, 6.032], [8.737, 5.786, 9.933], [5.17, 8.927, 10.671], [6.94, 2.711, 11.74], [2.431, 1.623, 7.158], [10.278, 2.245, 7.603], [0.228, 1.281, 11.862], [7.841, 1.615, 10.982], [3.51, 1.493, 8.351], [5.62, 2.829, 5.711], [5.017, 1.381, 7.817], [7.098, 8.076, 14.073], [6.59, 4.27, 11.607], [8.871, 6.285, 6.053], [3.748, 5.43, 11.338], [0.813, 0.446, 10.609], [7.275, 6.494, 6.394], [7.352, 5.045, 12.757], [8.961, 8.3, 11.739], [2.263, 4.556, 7.649], [8.531, 4.134, 7.978], [6.715, 0.537, 10.597], [10.399, 9.663, 6.915], [6.222, 5.468, 5.639], [3.064, 0.186, 9.16], [9.64, 0.396, 15.178], [7.186, 9.444, 6.975], [9.895, 8.793, 17.663], [4.089, 10.144, 23.603], [2.638, 6.4, 14.092], [9.372, 7.796, 19.487], [9.326, 2.497, 21.601], [7.586, 7.704, 23.557], [7.592, 10.147, 23.605], [5.837, 3.745, 23.185], [5.775, 2.792, 19.565], [7.588, 1.086, 22.08], [7.43, 1.393, 19.898], [7.668, 3.865, 19.346], [4.087, 2.451, 23.552], [9.371, 2.623, 19.407], [4.092, 6.331, 22.079], [9.339, 10.467, 21.791], [2.254, 6.49, 18.066], [4.086, 4.894, 23.611], [0.595, 9.074, 19.911], [2.332, 2.491, 21.6], [0.592, 4.891, 23.615], [9.334, 7.745, 21.6], [5.841, 10.468, 21.788], [4.136, 5.712, 16.321], [7.622, 6.63, 19.946], [4.061, 9.075, 19.47], [2.372, 2.644, 19.423], [7.799, 9.12, 19.468], [9.284, 6.332, 17.958], [5.841, 8.996, 23.177], [5.834, 2.494, 21.597], [3.98, 5.331, 18.26], [7.587, 4.896, 23.615], [7.427, 5.404, 18.022], [5.83, 6.642, 18.113], [0.582, 2.449, 23.556], [9.336, 3.746, 23.19], [5.909, 8.139, 19.46], [5.84, 5.215, 21.795], [4.079, 3.886, 19.846], [7.589, 6.334, 22.085], [4.037, 6.598, 19.955], [2.186, 9.166, 17.83], [2.342, 8.993, 23.178], [0.592, 6.328, 22.083], [4.679, 10.366, 14.341], [0.542, 3.8, 19.7], [2.348, 7.74, 21.593], [7.581, 2.453, 23.558], [4.096, 7.702, 23.551], [9.34, 5.219, 21.803], [2.349, 7.902, 19.489], [4.088, 1.082, 22.078], [0.651, 5.153, 18.153], [0.544, 6.493, 19.9], [4.299, 1.356, 19.551], [0.585, 1.32, 19.956], [0.597, 7.699, 23.55], [2.247, 1.17, 17.994], [2.34, 5.213, 21.793], [9.34, 8.998, 23.183], [0.453, 5.8, 16.063], [5.916, 9.802, 18.024], [0.59, 10.14, 23.608], [3.867, 3.35, 13.636], [3.902, 10.332, 17.738], [5.55, 3.815, 17.753], [2.337, 10.465, 21.789], [0.588, 1.081, 22.082], [2.338, 3.745, 23.185], [4.579, 1.133, 16.144], [5.841, 7.744, 21.593], [9.288, 0.906, 18.107], [7.295, 4.459, 14.474], [9.686, 9.325, 12.755], [7.531, 5.16, 16.116], [4.108, 1.496, 13.337], [0.631, 10.378, 18.412], [3.993, 9.166, 15.864], [8.422, 3.032, 14.61], [2.32, 3.58, 14.714], [4.031, 7.188, 15.135], [1.399, 5.17, 14.61], [5.568, 3.568, 14.742], [9.792, 3.449, 17.513], [0.554, 8.783, 14.885], [7.499, 0.186, 18.429], [8.189, 7.936, 15.279], [2.372, 3.997, 17.923], [5.661, 2.6, 16.325], [9.932, 7.607, 16.064], [6.485, 9.609, 14.039], [9.012, 2.06, 16.107], [7.185, 1.712, 16.958]]}, "structure_after_r2SCAN": {"cell_angstrom": [10.5, 10.5, 29.0], "elements": "O O O O O O Si O O O O Si O Si O O O O O O Si Si O O O Si O O Si Si O O Si O O O Si Si O O O Si O Si O Si O O O O O Si Si Si O O Si Si O Si O Si O Si O O O Si O O O Si O O O Hf O O O Hf Hf Hf O O O Hf Hf O O O O O O O O O O O Hf O O Hf O Hf O Hf O O Hf Hf O O Hf O O Hf Hf Hf O O O O O Hf Hf Hf O O O O O O Hf O O O Hf Hf O O Hf Hf O O O Ga O O O Zr O O O Zr Ga O O O Ga O O Ga Zr O Zr O", "tags": "1000110101101101010001000110101111010011010010111001100011011011001000101211222212112122121222211111122121122121211221122221211112122112111222121111111111111111111111", "positions_angstrom": [[0.267, 4.901, 13.04], [0.661, 9.747, 8.361], [6.392, 0.08, 6.096], [7.056, 6.276, 7.986], [9.138, 1.2, 11.909], [6.585, 4.554, 9.956], [3.548, 4.322, 8.608], [0.887, 0.564, 13.216], [1.014, 5.761, 5.738], [2.459, 8.714, 10.461], [5.836, 7.046, 14.127], [2.032, 4.522, 6.037], [3.929, 6.912, 11.711], [6.631, 9.456, 10.107], [0.21, 8.219, 6.243], [8.595, 2.133, 9.639], [8.786, 9.761, 7.086], [3.663, 5.435, 9.727], [6.623, 9.384, 8.51], [3.448, 2.837, 9.255], [7.683, 5.137, 8.917], [3.812, 8.504, 11.394], [4.848, 4.446, 7.638], [6.923, 8.059, 6.16], [3.56, 4.6, 5.385], [10.252, 6.261, 9.762], [4.983, 4.457, 11.933], [0.083, 6.417, 8.149], [1.709, 9.928, 9.636], [8.781, 2.547, 8.11], [8.046, 8.79, 10.495], [2.63, 4.408, 11.948], [10.486, 9.899, 13.968], [3.74, 9.168, 12.859], [0.452, 0.403, 5.982], [0.754, 2.71, 11.563], [10.4, 6.648, 6.539], [6.131, 1.59, 6.663], [0.725, 5.104, 10.36], [7.951, 7.517, 12.642], [1.228, 3.154, 5.588], [0.955, 4.292, 11.752], [7.602, 1.926, 7.222], [0.953, 1.858, 6.549], [10.237, 7.526, 10.804], [5.069, 4.354, 6.032], [8.734, 5.772, 9.942], [5.224, 8.869, 10.651], [6.934, 2.671, 11.698], [2.431, 1.623, 7.158], [10.278, 2.245, 7.603], [0.269, 1.196, 11.846], [7.88, 1.582, 10.985], [3.51, 1.493, 8.351], [5.62, 2.829, 5.711], [5.017, 1.381, 7.817], [7.1, 8.03, 13.942], [6.603, 4.229, 11.549], [8.871, 6.285, 6.053], [3.77, 5.404, 11.315], [0.808, 0.32, 10.61], [7.275, 6.494, 6.394], [7.416, 5.006, 12.653], [9.014, 8.24, 11.665], [2.263, 4.556, 7.649], [8.531, 4.134, 7.978], [6.781, 0.467, 10.636], [10.399, 9.663, 6.915], [6.222, 5.468, 5.639], [3.064, 0.186, 9.16], [9.726, 0.249, 15.122], [7.186, 9.444, 6.975], [9.956, 8.635, 17.473], [4.155, 9.976, 23.386], [2.626, 6.318, 13.941], [9.436, 7.651, 19.288], [9.392, 2.329, 21.384], [7.651, 7.536, 23.34], [7.657, 9.979, 23.389], [5.902, 3.577, 22.968], [5.848, 2.639, 19.358], [7.654, 0.918, 21.863], [7.496, 1.228, 19.706], [7.739, 3.708, 19.161], [4.153, 2.283, 23.336], [9.44, 2.47, 19.223], [4.158, 6.163, 21.862], [9.404, 10.299, 21.575], [2.318, 6.36, 17.844], [4.152, 4.726, 23.394], [0.652, 8.927, 19.707], [2.398, 2.323, 21.383], [0.658, 4.723, 23.398], [9.399, 7.577, 21.383], [5.906, 10.3, 21.571], [4.186, 5.57, 16.095], [7.672, 6.471, 19.73], [4.126, 8.927, 19.272], [2.43, 2.502, 19.208], [7.86, 8.966, 19.276], [9.339, 6.188, 17.782], [5.907, 8.828, 22.961], [5.9, 2.326, 21.38], [4.037, 5.196, 18.04], [7.652, 4.728, 23.398], [7.475, 5.263, 17.846], [5.887, 6.516, 17.89], [0.648, 2.281, 23.339], [9.401, 3.578, 22.973], [5.969, 7.989, 19.253], [5.906, 5.047, 21.578], [4.154, 3.729, 19.628], [7.654, 6.166, 21.868], [4.107, 6.447, 19.737], [2.253, 9.03, 17.641], [2.408, 8.825, 22.961], [0.658, 6.16, 21.866], [4.714, 10.31, 14.199], [0.61, 3.649, 19.508], [2.414, 7.572, 21.376], [7.647, 2.285, 23.341], [4.161, 7.534, 23.334], [9.406, 5.051, 21.586], [2.41, 7.757, 19.279], [4.154, 0.914, 21.861], [0.714, 5.013, 17.967], [0.615, 6.343, 19.69], [4.378, 1.202, 19.31], [0.653, 1.164, 19.743], [0.663, 7.531, 23.333], [2.294, 1.037, 17.782], [2.406, 5.045, 21.576], [9.405, 8.83, 22.966], [0.473, 5.649, 15.905], [5.984, 9.657, 17.828], [0.656, 9.972, 23.392], [3.914, 3.278, 13.525], [3.962, 10.206, 17.568], [5.655, 3.735, 17.56], [2.402, 10.297, 21.572], [0.653, 0.913, 21.866], [2.404, 3.577, 22.968], [4.635, 1.047, 15.988], [5.907, 7.576, 21.376], [9.339, 0.76, 17.929], [7.372, 4.349, 14.338], [9.717, 9.29, 12.661], [7.68, 5.127, 15.924], [4.16, 1.442, 13.182], [0.692, 10.224, 18.199], [4.049, 9.076, 15.7], [8.454, 2.89, 14.455], [2.358, 3.469, 14.596], [4.035, 7.102, 14.98], [1.436, 5.05, 14.473], [5.64, 3.477, 14.598], [9.856, 3.307, 17.332], [0.576, 8.601, 14.751], [7.563, 0.03, 18.234], [8.155, 7.93, 15.179], [2.431, 3.86, 17.724], [5.738, 2.491, 16.155], [9.895, 7.428, 15.897], [6.509, 9.567, 13.841], [9.065, 1.939, 15.96], [7.234, 1.614, 16.83]]}, "run_times": ["melt and quench of 2 cells with the learned potential PET-MAD, 64 runs (166 atoms): 2,154 to 4,766 s each on 4 vCPUs (AMD EPYC, Intel Xeon).", "r²SCAN relaxation, 128 runs (166 atoms): 99 to 749 s each on 16 vCPUs (AMD EPYC, Intel Xeon).", "HSE06 single point, 4 runs (166 atoms): 464 to 892 s each on 16 vCPUs (AMD EPYC, Intel Xeon)."]}